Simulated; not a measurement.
{"material": "amorphous Ta₉₀Si₁₀ oxide", "nominal_atomic_percent": {"O": 71.01, "Si": 2.9, "Ta": 26.09}, "how_its_cells_were_made": "The learned potential PET-MAD-S 1.6 cooled 6 melts of about 100 atoms (starting temperature 4200 to 4500 K) at 92 to 98 K/ps, with its pressure corrected to DFT's, to 45% of their starting temperature, and then to 300 K in a few ps. VASP, in r²SCAN+rVV10 without spin, then relaxed each glass's atoms and volume at 0 K. Springs kept the hot anions from pairing. So fast a quench leaves more disorder than a real glass has, and the composition may really crystallise or unmix.", "cell": "Number 2 of 6. One cell's values scatter about the glass's.", "atoms_in_the_cell": {"O": 71, "Si": 3, "Ta": 26}, "structure": {"method": "A learned potential's quench, last relaxed in r²SCAN+rVV10 by our DFT code.", "cubic_cell_side_angstrom": 11.196, "positions_angstrom": {"O": [[2.87, 2.09, 4.11], [3.2, 8.13, 10.56], [5.09, 7.94, 7.33], [1.71, 10.01, 0.29], [4.04, 9.65, 2.11], [5.81, 7.27, 10.55], [10.17, 10.77, 7.21], [11.14, 3.33, 10.58], [7.38, 7.61, 1.37], [5.07, 0.37, 4.05], [7.82, 7.79, 6.57], [11.07, 8.5, 10.77], [9.33, 8.24, 4.53], [5.62, 9.5, 9.11], [8.99, 3.03, 8.78], [6.12, 10.08, 0.41], [10.19, 5.33, 8.37], [0.17, 9.15, 5.62], [11.05, 3.36, 6.64], [2.98, 5.87, 3.77], [7.35, 0.72, 9.7], [1.43, 1.27, 1.3], [10.13, 5.74, 5.13], [2.87, 2.9, 10.52], [4.39, 4.08, 2.52], [5.96, 5.39, 6.5], [2.39, 10.76, 3.38], [4.71, 7.08, 1.86], [11.1, 6.0, 10.99], [8.2, 3.94, 6.05], [1.11, 10.49, 8.64], [7.45, 4.97, 1.44], [7.15, 6.56, 4.25], [6.18, 9.35, 3.36], [2.49, 3.85, 6.12], [3.95, 6.02, 8.81], [3.97, 3.68, 8.2], [3.17, 9.11, 8.37], [1.87, 4.3, 1.59], [9.56, 2.0, 2.22], [5.07, 3.2, 5.06], [1.15, 0.87, 6.3], [8.67, 6.67, 10.23], [6.47, 4.57, 10.13], [4.8, 0.39, 8.2], [5.45, 2.17, 10.45], [4.07, 1.37, 1.82], [1.11, 7.43, 8.89], [1.9, 6.89, 1.48], [0.22, 8.81, 2.51], [0.34, 3.29, 4.13], [6.37, 2.92, 8.09], [10.89, 0.08, 3.68], [4.61, 7.76, 4.76], [8.22, 0.08, 3.38], [9.4, 1.94, 4.79], [5.73, 9.82, 5.73], [3.31, 10.28, 5.85], [1.37, 4.54, 8.56], [6.62, 2.46, 2.84], [2.4, 8.44, 4.24], [0.15, 1.63, 8.54], [8.94, 4.37, 3.43], [6.9, 1.54, 5.75], [4.05, 5.08, 0.11], [8.17, 10.29, 5.9], [3.85, 0.0, 10.86], [2.7, 6.56, 6.29], [9.92, 6.66, 2.18], [8.17, 2.83, 0.23], [9.85, 8.19, 8.04]], "Si": [[9.57, 0.99, 3.49], [3.09, 7.07, 4.81], [0.33, 0.31, 7.63]], "Ta": [[7.24, 6.18, 0.01], [5.84, 8.67, 1.66], [9.9, 3.78, 5.16], [6.27, 7.13, 5.91], [4.51, 7.76, 9.28], [6.95, 11.17, 4.8], [1.53, 2.49, 5.3], [2.86, 11.11, 1.33], [7.43, 2.6, 9.73], [2.78, 5.06, 7.55], [9.55, 9.09, 6.4], [9.02, 6.56, 3.85], [5.57, 11.18, 10.07], [10.49, 6.88, 9.31], [6.44, 3.41, 6.33], [4.56, 3.81, 9.99], [10.84, 3.46, 8.68], [1.64, 9.08, 9.78], [3.41, 5.67, 1.87], [4.63, 2.43, 3.3], [8.09, 3.27, 2.09], [0.81, 9.75, 3.95], [1.44, 2.94, 0.47], [0.15, 7.33, 1.1], [4.18, 9.8, 4.16], [4.53, 9.99, 7.3]]}}, "density": {"method": "The volume that VASP's r²SCAN+rVV10 gave after the learned potential's quench.", "known_error": "It was 4% from the measured density (root mean square) in 45 oxide glasses and dense films.", "g_per_cm3": 7.01}, "thermal_conductivity": {"method": "Calculated by the harmonic theory of Allen and Feldman, in r²SCAN+rVV10 without spin, by our plane-wave PAW DFT code. That relaxed the cell's atoms again at its volume, to 0.003 eV/Å, and found its force constants by perturbation theory, at 500 eV and Γ. They were interpolated to 4×4×4 wavevectors, with the long-ranged forces of the Born charges. A mode's diffusivity sums its couplings to the others by the heat flux, and we gave that sum's delta function a Gaussian's standard deviation of 1.1 meV, which is four spacings of the lower half of the modes. The modes have Bose–Einstein statistics, and the structure is frozen at every temperature. Anharmonicity, the long free paths of sound waves, any electrons' heat and a film's interfaces are left out.", "known_error": "It usually reads low, and it failed its check on films. For about 55 bulk oxide glasses at room temperature, it gave a median 0.8 of the measured value, and 0.65 to 1.1 for eight in ten. About a quarter of those were measured as diffusivities, which we multiplied by our own heat capacities. For 19 oxide and nitride films the median was 0.8 too, but that range was 0.5 to 1.6, and it predicted the changes between one laboratory's films no better than assuming none. In–Zn and In–Ga–Zn oxides read 0.45 to 0.75, and no oxide of Hf or Zr could be checked. Other temperatures are nearly unchecked, and the cold values can be much lower still, as Si₃N₄'s was at 100 K.", "at_300_k_w_per_m_k": 0.681, "along_x_y_and_z_at_300_k_w_per_m_k": [0.672, 0.677, 0.694], "by_temperature_w_per_m_k": {"100 K": 0.368, "150 K": 0.487, "200 K": 0.571, "250 K": 0.634, "300 K": 0.681, "400 K": 0.745, "500 K": 0.785, "600 K": 0.809}}, "dielectric_response": {"method": "Perturbation theory in r²SCAN+rVV10 by our DFT code, on a shifted 2×2×2 mesh, with the ions' part from the harmonic modes at Γ. One soft mode can dominate that part in a cell.", "known_error": "These weren't themselves checked against measurements. In 356 oxide cells both constants were a median 2% above those of a method in VASP, whose static constant erred by about 25% against measured oxides. That one was 1.6 to 1.8 times too high for five of nine films with much La or Zr, and only 0.4 to 0.6 of the four highest measured constants, those of Nb₂O₅, SrTa₂O₆, LaLuO₃ and a bismuth borate.", "electronic_dielectric_constant": 4.09, "static_dielectric_constant": 16.7, "mean_born_charges_e": {"O": -2.45, "Si": 4.1, "Ta": 6.22}}, "run_times": ["r²SCAN+rVV10 relaxation, perturbation theory with a field and Allen–Feldman sums in our DFT code (100 atoms): 545 s on 16 vCPUs (AMD EPYC)."]}